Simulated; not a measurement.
{"formula": "HfZrNi2Cu2Al2", "space_group": "P-4m2", "property": "Bader charges", "method": {"name": "r²SCAN, with Bader's analysis of the density", "program": "our DFT code", "known_error": "In our tests on over 100 crystals, our DFT code's and VASP's mean charges of an element differed by 0.01 e in the median, and by about 0.3 e at most, in perchlorates, where our DFT code's match a calculation with all the electrons."}, "notes": ["Sites are numbered by element in the order of the structure's list, and are given only where an element's atoms differ by 0.05 e or more.", "A Bader charge is not an oxidation state: in a salt it's usually smaller, and in an alloy it also counts how the atoms share the space.", "Our own script averages the atoms' charges, and gives any maximum of the density on a bond between two like atoms of a non-metal or metalloid to those atoms.", "Electrons between the atoms, as in an electride, count as an atom's unless the density has a maximum there.", "The values leave out spin–orbit coupling."], "structure": {"cell": {"a": 4.324, "c": 6.124}, "sites": [["Hf", "1a", 0, 0, 0], ["Zr", "1c", 0.5, 0.5, 0.5], ["Ni", "2g", 0, 0.5, 0.2465], ["Cu", "2g", 0, 0.5, 0.7545], ["Al", "1b", 0.5, 0.5, 0], ["Al", "1d", 0, 0, 0.5]], "relaxed_in": "r²SCAN", "starting_structure": "a calculated one from the Open Quantum Materials Database"}, "values": {"mean_charges_e": {"Hf": 1.51, "Zr": 1.48, "Ni": -1.48, "Cu": -1.07, "Al": 1.05}, "charges_of_unlike_sites_e": {"Al1": 1.14, "Al2": 0.96}, "mean_basin_volumes_Å3": {"Hf": 13.2, "Zr": 13.3, "Ni": 17.6, "Cu": 16.2, "Al": 10.1}}, "ground_state": {"method": "r²SCAN", "program": "our DFT code", "energy_above_hull_meV_per_atom": 18, "magnetic_order": "none"}, "run_times": {"this_property": ["Our DFT code, r²SCAN single point with Bader charges (8 atoms, 768 k-points): 42 s on 4 vCPUs (AMD EPYC)."]}}